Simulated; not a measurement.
{"formula": "KFeBr3", "space_group": "Pnma", "property": "lattice thermal conductivity", "of": {"temperature_K": 300}, "method": {"name": "the phonons' Boltzmann equation with three-phonon, four-phonon and isotope scattering but none by spins, and wave-like tunnelling between branches, on forces from r²SCAN+U+rVV10", "program": "The DFT code, phono3py 4.13 and FourPhonon 1.3, with our own scripts for the force constants", "known_error": "In our test of r²SCAN near 300 K on 44 crystals that are bonded in three dimensions, it lay typically 13% above single crystals' measured values and 50% above polycrystals', and one in ten was off by a factor of 2. None of those was a metal or a magnet, or held hydrogen."}, "notes": ["The crystal is taken as perfectly ordered, and any mixing of its elements on one kind of site, as in a solid solution, would usually lower the conductivity, and greatly if their masses differ widely.", "The conductivity is a mean over directions, for the perfect lattice as it is at 0 K, whether or not that survives to this temperature.", "The force constants were fitted to the forces in 70 randomly displaced supercells, with Born charges found by perturbation theory with PBEsol+U, on the crystal as relaxed in that, with a U of 3.5 eV on Fe.", "The forces are those of the antiferromagnetic state that was calculated, at 0 K. Heat that the spins carry is left out, and so is their scattering of phonons. That scattering would lower the lattice's part, above all where the spins are disordered. In our test at 300 K, MnF₂, MnO and MnTe, and NiO and Fe₂O₃ with a U, came out at 0.7 to 1.4 times their measured conductivities, but Cr₂O₃ at 3.4 times.", "The strongest bonds set the cubic forces' share, which says little of a loosely held atom.", "The carriers' medians are weighted by the heat that each mode carries, and that of the free path needn't be the product of the other two. These medians follow whichever modes still carry the heat, so more scattering can raise them.", "The carriers' speed along a direction is only its part that way, and the figures that name no direction are of the mean.", "Branches are counted from the lowest at each wavevector.", "The phonons' mesh has 315 wavevectors, and a listed mode's share of the heat is that of all its equivalent wavevectors together. The modes nearest Γ also stand for the longer waves that the mesh misses, so their shares, and those of the lowest frequencies, depend on the mesh.", "Tunnelling between branches is in the conductivity, and is left out of the shares of the heat and of the medians.", "An element's sites are numbered in the order in which the structure lists them.", "The heat capacity and the diffusivity too are the vibrations' alone.", "Wavevectors q are in the reciprocal axes of the conventional cell.", "The remaining notes are on the crystal's structure and ground state.", "In our tests on five chlorides and bromides, the gap in r²SCAN with a U was up to 1.5 eV too narrow.", "r²SCAN+U+rVV10 can choose the wrong magnetic order, or give one to a crystal that really has none."], "structure": {"cell": {"a": 9.162, "b": 4.026, "c": 14.761}, "sites": [["K", "4c", 0.0624, 0.25, 0.1727], ["Fe", "4c", 0.3367, 0.25, 0.9472], ["Br", "4c", 0.222, 0.25, 0.792], ["Br", "4c", 0.3277, 0.25, 0.5071], ["Br", "4c", 0.4765, 0.25, 0.102]], "relaxed_in": "r²SCAN+U+rVV10 (U = 2.5 eV on Fe)", "starting_structure": "a calculated one from the Materials Project"}, "values": {"conductivity_W_per_m_K": 0.95, "conductivity_by_axis_W_per_m_K": {"a": 0.7, "b": 1.5, "c": 0.63}, "isotopically_pure_conductivity_W_per_m_K": 0.95, "conductivity_in_100_nm_grains_W_per_m_K": 0.83, "conductivity_by_axis_within_one_100_nm_grain_W_per_m_K": {"a": 0.6, "b": 1.4, "c": 0.53}, "frequency_below_which_heat_is_carried_in_100_nm_grains_cm-1": {"50%": 41, "90%": 101}, "percent_of_heat_by_the_lowest_three_branches_in_100_nm_grains": 49, "lattice_thermal_diffusivity_mm2_per_s": 0.64, "isochoric_heat_capacity_MJ_per_m3_K": 1.48, "heat_carriers": {"median_free_path_nm": 8.5, "median_speed_km_per_s": 1.6, "median_lifetime_ps": 4.8, "percent_of_heat_capacity_that_carries_half_the_heat": 1.6}, "heat_carriers_along_the_best_direction": {"median_speed_km_per_s": 1.3, "median_lifetime_ps": 3.4, "percent_of_heat_capacity_that_carries_half_the_heat": 2.1}, "heat_carriers_along_the_worst_direction": {"median_speed_km_per_s": 1.4, "median_lifetime_ps": 9.1, "percent_of_heat_capacity_that_carries_half_the_heat": 0.23}, "frequency_below_which_heat_is_carried_cm-1": {"50%": 35, "90%": 96}, "percent_of_heat_by_frequency_cm-1": {"0 to 20": 23, "20 to 40": 33, "40 to 60": 19, "60 to 80": 10, "80 to 100": 6, "100 to 120": 3, "120 to 140": 2, "over 140": 4}, "percent_of_heat_by_branch": {"1": 24, "2": 16, "3": 15, "4": 7, "5": 8, "6": 3, "7 to 60": 27}, "modes_that_carry_the_most_heat": [{"branch": 1, "at": "q = (1/7, 1/15, 0)", "equivalent_wavevectors": 4, "frequency_cm-1": 12, "speed_km_per_s": 1.7, "lifetime_ps": 53, "percent_of_heat": 2.7}, {"branch": 3, "at": "q = (1/7, 0, 0)", "equivalent_wavevectors": 2, "frequency_cm-1": 14, "speed_km_per_s": 2.7, "lifetime_ps": 38, "percent_of_heat": 2.6}, {"branch": 3, "at": "q = (0, 1/15, 0)", "equivalent_wavevectors": 2, "frequency_cm-1": 19, "speed_km_per_s": 3.4, "lifetime_ps": 21, "percent_of_heat": 2.5}, {"branch": 3, "at": "q = (0, 0, 1/3)", "equivalent_wavevectors": 2, "frequency_cm-1": 24, "speed_km_per_s": 3.0, "lifetime_ps": 14, "percent_of_heat": 1.9}, {"branch": 1, "at": "q = (1/7, 1/15, 1/3)", "equivalent_wavevectors": 8, "frequency_cm-1": 18, "speed_km_per_s": 1.8, "lifetime_ps": 15, "percent_of_heat": 1.9}, {"branch": 5, "at": "q = (1/7, 1/15, 1/3)", "equivalent_wavevectors": 8, "frequency_cm-1": 34, "speed_km_per_s": 2.9, "lifetime_ps": 5.8, "percent_of_heat": 1.8}, {"branch": 5, "at": "q = (0, 1/15, 1/3)", "equivalent_wavevectors": 4, "frequency_cm-1": 30, "speed_km_per_s": 3.0, "lifetime_ps": 8.8, "percent_of_heat": 1.8}, {"branch": 4, "at": "q = (1/7, 0, 1/3)", "equivalent_wavevectors": 4, "frequency_cm-1": 28, "speed_km_per_s": 2.8, "lifetime_ps": 9.1, "percent_of_heat": 1.7}], "heat_capacity_weighted_anharmonic_linewidth_percent_of_frequency": 4.0, "cubic_forces_at_classical_thermal_displacements_percent_of_harmonic": 25, "four_phonon_percent_of_heat_carrying_phonons_scattering": 10, "tunnelling_percent_of_conductivity": 21}, "ground_state": {"method": "r²SCAN+U+rVV10", "program": "dft", "energy_above_hull_meV_per_atom": 0, "magnetic_order": "antiferromagnetic"}, "notes_on_the_results": {"notes": ["The conductivity would be 10% higher without four-phonon scattering, and unchanged in the relaxation-time approximation.", "Our own correction for the longest sound waves, which phono3py's mesh samples poorly, gives 9% of the conductivity.", "The grains' walls are taken to scatter every phonon. The conductivity in grains includes 0.20 W/(m K) of tunnelling, which was calculated again with the walls' scattering added to the modes' widths. The values by axis within one grain include tunnelling.", "Tunnelling isn't calculated again for the mean values without four-phonon scattering and with one isotope of each element, but is held at 0.20 W/(m K).", "By the fitted force constants, the lowest optical mode at Γ is 32 cm⁻¹, moving the atoms mostly along a, with 76% of its kinetic energy on Br (36% on Br2 and 31% on Br3) and 21% on Fe; and the lowest mode of the waves that double the cell, at q = (0, 0, 1/2), is 20 cm⁻¹, moving the atoms mostly along a, with 72% of its kinetic energy on Br (25% on Br2 and 24% on Br3), 17% on Fe and 11% on K. Under 40 cm⁻¹ the fit can be off by tens of cm⁻¹, and can hide a weak instability. A mode can be low because its atoms are heavy, so these shares needn't show which atom is held most loosely.", "A separate calculation of its harmonic spectrum, by frozen waves, found no imaginary mode at its own wavevectors."]}, "run_times": {"this_property": ["Drawing of randomly displaced supercells: 1 s on 4 vCPUs (Intel Xeon).", "r²SCAN+U+rVV10 single point, 74 runs (spin-polarised): from 29 s (60 atoms, 2 k-points) to 2.3 min (100 atoms, 4 k-points) on 16 vCPUs (AMD EPYC), summing to 82 min.", "PBEsol+U single point, 4 runs (20 atoms, spin-polarised): from 9 s (12 k-points, light settings) to 34 s (20 k-points) on 4 vCPUs (AMD EPYC), summing to 88 s.", "PBEsol+U single point (20 atoms, 72 k-points, spin-polarised): 18 s on 16 vCPUs (AMD EPYC).", "PBEsol+U search for the lowest filling of the orbitals, 2 runs (20 atoms, 6 k-points, spin-polarised, light settings): 14 to 71 s each on 4 vCPUs (AMD EPYC).", "PBEsol+U relaxation (20 atoms, 20 k-points, spin-polarised, 5 steps): 16 s on 16 vCPUs (AMD EPYC).", "PBEsol+U single point with band energies, 4 runs (20 atoms, 72 k-points, spin-polarised): from 19 s (bands at 10 k-points) to 33 s (bands at 50 k-points) on 16 vCPUs (AMD EPYC), summing to 1.7 min.", "PBEsol+U DFPT permittivity and Born charges with their ground state (20 atoms, 36 k-points, 192-point k-mesh for the field's response in a reduced basis, spin-polarised): 7.1 min on 16 vCPUs (AMD EPYC).", "phono3py and FourPhonon, phonon Boltzmann transport with three-phonon scattering and randomly sampled four-phonon processes, after a fit of force constants to given forces (20 atoms, 315 three-phonon q-points): 4.4 min on 16 vCPUs (AMD EPYC).", "Together these used 26 vCPU-hours."]}}